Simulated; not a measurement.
{"formula": "CuMoF6", "space_group": "P-1", "property": "magnetic ground state among collinear orders", "method": {"name": "r²SCAN+U (U = 2.7 eV on Mo)", "program": "dft", "known_error": "On oxides and halides with a U in our tests, it told rightly whether a magnet has a net moment or is an antiferromagnet in 158 of 184, missed measured ordered moments by 0.3 μB on average, and gave an order to 10 of 11 that really have none."}, "notes": ["The moments are spins alone, and a site's is that within a sphere whose radius is about 0.4 of its atom's shortest bond. That holds only a third to three quarters of a 4d or 5d ion's spin.", "The gap in r²SCAN+U may be too narrow, but a U on Mo or W can also open a gap in a crystal that is really a metal."], "caution": "Some of these results are doubtful; see the notes after them.", "values": {"magnetic_order": "ferrimagnetic", "kind_of_order_is_decided_in_this_method": true, "net_moment_μB_per_formula_unit": 1.0, "magnetisation_T": 0.11, "site_moments_μB": {"Cu": -0.75, "Mo": 1.05}, "list_of_orders": [{"order": "the ground state's order (spins opposed in all of the Cu–Mo pairs at 3.64 Å, all at 3.71 Å, all at 3.86 Å and none of the Cu–Cu pairs at 5.08 Å)", "energy_meV_per_magnetic_atom": 0}, {"order": "spins opposed in all of the Cu–Mo pairs at 3.64 Å, all at 3.71 Å, none at 3.86 Å and all of the Cu–Cu pairs at 5.08 Å", "energy_meV_per_magnetic_atom": 2.3}, {"order": "spins opposed in all of the Cu–Mo pairs at 3.64 Å, none at 3.71 Å, all at 3.86 Å and all of the Cu–Cu pairs at 5.08 Å", "energy_meV_per_magnetic_atom": 17.3}]}, "structure": {"cell": {"a": 4.938, "b": 5.077, "c": 5.443, "alpha": 62.46, "beta": 88.78, "gamma": 61.71}, "sites": [["Cu", "1a", 0, 0, 0], ["Mo", "1f", 0.5, 0, 0.5], ["F", "2i", 0.1234, 0.1226, 0.2601], ["F", "2i", 0.2404, 0.1438, 0.7559], ["F", "2i", 0.4114, 0.4668, 0.2615]], "relaxed_in": "r²SCAN+U (U = 2.7 eV on Mo)", "starting_structure": "a calculated one from the Materials Project"}, "ground_state": {"method": "r²SCAN+U", "program": "dft", "energy_above_hull_meV_per_atom": 0}, "notes_on_the_results": {"notes": ["By their coarse meshes of k-points, the list's energies can be several meV off.", "Spins are opposed in all of the Cu–Mo pairs at 3.64 Å and in all at 3.71 Å. The pairs that F bridges at over 140° are Cu–F–Mo at 3.71 Å (141°), all opposed.", "This is the lowest state found from 13 collinear starts. The list's distances and energies, per Cu or Mo atom, are from rougher runs with fewer k-points, on the structure relaxed from parallel spins. Some spins of a parallel start turned over by themselves, so there is no relaxed parallel state to compare with. The list leaves out further states, from +19.3 up.", "The electrons with a U may settle in several states, and this is the lowest that a search found in this cell."]}}